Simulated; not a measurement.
{"formula": "Ca5Ge2Sb2", "space_group": "Cmce", "property": "Mössbauer parameters", "of": {"nucleus": "121Sb"}, "method": {"name": "r²SCAN+rVV10", "program": "dft", "known_error": "In our tests its isomer shifts missed 16 measured ones by 0.5 mm/s on average, and its quadrupole couplings missed 83 measured ones of various elements, three of them Sb's, by 10% in the median."}, "notes": ["The parameters are for atoms at rest. Velocities are for the γ ray of 37.13 keV. The coupling is eQVzz, for the ground level's tabulated quadrupole moment Q of −543 mb (Stone, IAEA, INDC(NDS)-0833, 2021).", "The hyperfine field rests on the calculated magnetic order, leaves out its orbital and dipolar parts, and isn't given as a value. At Sb in Pd₂MnSb it was 15% too large (Phys. Rev. C 13, OSTI 7362589).", "The isomer shift is against InSb, from the density at the nucleus by a straight line that is fitted to the measured shifts of 16 sites. In our tests that line put InSb itself at +0.47 mm/s, and not at zero. How well it ranks similar crystals hasn't been tested.", "Spin–orbit coupling is left out, which can move the gradients at and beside Sb. In our tests it moved some heavy elements' by next to nothing, and Bi's in Bi₂Se₃ by over half.", "The gradients are those of the magnetic state, whose order, uneven filling of the orbitals or slight distortion can give a site a gradient or an asymmetry that the structure's symmetry forbids."], "caution": "The crystal's structure or ground state is in some doubt; see the notes after the results.", "structure": {"cell": {"a": 15.835, "b": 8.068, "c": 8.044}, "sites": [["Ca", "4a", 0, 0, 0], ["Ca", "16g", 0.1392, 0.1719, 0.3298], ["Ge", "8f", 0, 0.1077, 0.6084], ["Sb", "8d", 0.1993, 0, 0]], "relaxed_in": "r²SCAN+rVV10", "starting_structure": "a calculated one from the Alexandria database"}, "values": {"sites": {"Sb": {"isomer_shift_mm_per_s": 1.22, "quadrupole_coupling_mm_per_s": 1.08, "Vzz_1e21_V_per_m2": -2.47, "asymmetry": 0.56, "Vzz_axis": "at 73° to its shortest bond (to Ca)", "contact_hyperfine_field_T": null}}}, "ground_state": {"method": "r²SCAN+rVV10", "program": "dft", "energy_above_hull_meV_per_atom": 79, "magnetic_order": "ferromagnetic", "kind_of_order_is_decided_in_this_method": false}, "notes_on_the_results": {"notes": ["At Sb the calculation gives a contact hyperfine field of +4.2 T, counted as positive along the crystal's net spin moment.", "By Löwdin's projections, Sb's valence shell holds 1.57 s and 4.20 p electrons, of which the p orbital along the axis of Vzz holds 1.41 electrons, and the two across it 1.39 each on average. These counts move charge from anions to cations, so they compare only between sites with like neighbours, and to about 0.03 electron. In our tests an imbalance of under 0.2 electron followed the gradient poorly. In a few test crystals an s electron was worth about −19 mm/s of shift, and a p electron +1.", "The remaining notes are on the crystal's structure and ground state.", "The magnetic order is undecided, since a rougher run with opposed spins, which are slight within the atomic spheres, ended near or below parallel spins and wasn't followed up. DFT often gives a metal weak moments that the real one lacks, so this one's may not be real."]}, "run_times": {"this_property": ["r²SCAN+rVV10 single point with electric field gradients, 2 runs (18 atoms, spin-polarised): 71 s (200 k-points) and 3.2 min (360 k-points) on 16 vCPUs (Intel Xeon).", "r²SCAN+rVV10 single point (18 atoms, 200 k-points, spin-polarised): 1.9 min on 16 vCPUs (Intel Xeon).", "Together these used 1.7 vCPU-hours."]}}